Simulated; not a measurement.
{"material": "amorphous Ta₀.₇Hf₀.₃O₂.₃₅ on 4H-SiC", "family": "amorphous insulators on GaN and silicon carbide", "design": {"channel": "4H-SiC", "host": "Ta", "guest": "Hf", "share": 0.3, "nitrogen": 0}, "what": "one cell of amorphous Ta₀.₇Hf₀.₃O₂.₃₅", "formula": "Hf9Ta20O68", "method": "Quenched from the melt with the learned potential PET-MAD, which also gave the vibrations, and relaxed with its cell in r²SCAN (our DFT code). The gap with vibrations is from one snapshot, so its difference from the gap at rest is noisy. A gap is at Γ. It passes over one filled level for every 20 anions, and up to as many empty ones that are spread over fewer than ten atoms. The optical permittivity is from r²SCAN in VASP.", "check_against_measurements": {"summary": "Barriers for holes were compared with 18 photoemission values from three groups, mostly of simple oxides on GaN. A change of insulator within one group's values was 0.63 eV off, against 1.03 eV for predicting no change, but among the metal oxides alone it was hardly better than predicting no change. Barriers for electrons failed the same check (1.6 eV off, no better than no change), and oxynitrides, the interface's own dipole and the other properties are unchecked.", "properties": {"barrier for holes": {"bar": "missed, with an error in a change of 0.63 eV, where 0.5 was allowed and predicting no change gives 1.03", "least_change_taken_as_resolved": "0.65 eV"}}, "failed": {"barrier for electrons": "an error in a change of 1.63 eV, against a bar of 0.50 and 1.60 for predicting no change"}}, "known_limit": "Against 12 measured cases on GaN and SiC, ten of this method's conduction edges were within about 0.8 eV, as often high as low. MgO's was about 3 eV too low, and that of an oxide of Al and Ti 1.5 eV too high. So a change in the barrier for electrons between insulators was no better than predicting none.", "caveats": ["By our own rule, a cell is partly crystallised if its cations' strongest Bragg peak is over half a perfect crystal's. Glassy ones have 0.15 to 0.4 of it, and some lie between.", "The hybrid's gaps of these glasses can miss those of real films by about 2 eV either way. Silica's is 9.9 eV against a measured 8.9 (Afanas'ev and Stesmans, 2000), and MgO's barriers on GaN are 2.3 eV for holes and 0.1 for electrons, against a measured 1.2 and 2.8 (Supardan and colleagues, 2019)."], "quench_ps": 13.8, "partly_crystallised": false, "density_g_cm3": 7.397, "optical_permittivity_zz": 3.932, "gap_ev": {"r2scan": 4.136, "hse06": 5.199, "dielectric_dependent_pbe0": 6.008, "dielectric_dependent_pbe0_with_vibrations": 5.95}, "cations": {"Hf": {"anions_around": 5.667, "median_bond_angstrom": 2.063}, "Ta": {"anions_around": 5.5, "median_bond_angstrom": 1.953}}, "largest_force_left_ev_angstrom": 0.051, "structure_from_learned_potential": {"lattice_angstrom": [[11.178, 0.0, 0.0], [0.0, 11.178, 0.0], [0.0, 0.0, 11.178]], "sites_fractional": [["Ta", 0.8841, 0.6957, 0.7213], ["O", 0.2065, 0.1627, 0.5123], ["Ta", 0.4689, 0.3671, 0.2811], ["O", 0.2922, 0.3973, 0.7714], ["O", 0.134, 0.1278, 0.8829], ["O", 0.8519, 0.8786, 0.4348], ["Ta", 0.7612, 0.3146, 0.3062], ["Hf", 0.6989, 0.448, 0.862], ["Ta", 0.302, 0.0153, 0.8918], ["Ta", 0.7087, 0.7915, 0.4601], ["Ta", 0.769, 0.0118, 0.7218], ["Ta", 0.3659, 0.3707, 0.9114], ["Ta", 0.4468, 0.9012, 0.3946], ["O", 0.2031, 0.6243, 0.8492], ["O", 0.4647, 0.0164, 0.5405], ["O", 0.629, 0.3957, 0.2127], ["O", 0.5944, 0.4193, 0.4185], ["O", 0.2386, 0.3269, 0.0326], ["Hf", 0.5493, 0.1458, 0.9192], ["O", 0.7644, 0.8471, 0.7871], ["O", 0.5227, 0.7571, 0.4704], ["O", 0.1115, 0.3924, 0.5772], ["O", 0.5451, 0.3365, 0.8858], ["O", 0.1274, 0.1249, 0.2139], ["O", 0.6258, 0.0899, 0.7795], ["O", 0.0409, 0.6068, 0.0728], ["Ta", 0.6205, 0.0934, 0.5096], ["O", 0.6672, 0.1584, 0.0505], ["O", 0.7432, 0.936, 0.0054], ["Ta", 0.715, 0.7814, 0.9434], ["O", 0.7567, 0.6276, 0.8423], ["O", 0.068, 0.3723, 0.8481], ["O", 0.9628, 0.5519, 0.7171], ["O", 0.6619, 0.193, 0.3705], ["O", 0.2099, 0.5945, 0.5838], ["Ta", 0.999, 0.919, 0.5233], ["O", 0.0875, 0.5498, 0.3265], ["O", 0.8287, 0.3316, 0.8634], ["O", 0.6786, 0.9369, 0.5871], ["O", 0.9708, 0.7573, 0.8594], ["Ta", 0.692, 0.5833, 0.1733], ["O", 0.3282, 0.0304, 0.3705], ["O", 0.8776, 0.3264, 0.4334], ["O", 0.8544, 0.0903, 0.8707], ["Hf", 0.2539, 0.1895, 0.3341], ["O", 0.8856, 0.008, 0.176], ["O", 0.6739, 0.5061, 0.0274], ["Hf", 0.202, 0.4725, 0.4412], ["O", 0.2853, 0.6866, 0.0745], ["O", 0.1037, 0.9081, 0.3892], ["O", 0.3764, 0.1957, 0.9011], ["O", 0.9665, 0.7651, 0.2532], ["O", 0.5537, 0.7564, 0.9453], ["O", 0.6642, 0.4436, 0.6838], ["O", 0.9205, 0.9923, 0.6603], ["O", 0.4591, 0.9876, 0.9321], ["O", 0.7782, 0.7016, 0.0873], ["Ta", 0.2796, 0.0182, 0.5695], ["O", 0.3242, 0.054, 0.7252], ["O", 0.1181, 0.3139, 0.3669], ["O", 0.9835, 0.0961, 0.4588], ["O", 0.383, 0.4733, 0.1929], ["Ta", 0.9717, 0.2405, 0.8365], ["O", 0.4206, 0.5289, 0.9374], ["Ta", 0.0164, 0.2512, 0.5011], ["Ta", 0.5499, 0.3963, 0.5762], ["O", 0.4286, 0.5051, 0.5863], ["O", 0.3929, 0.8209, 0.2554], ["Hf", 0.3814, 0.6975, 0.8937], ["O", 0.0965, 0.8764, 0.0773], ["O", 0.6083, 0.9543, 0.375], ["Hf", 0.3718, 0.6793, 0.5631], ["O", 0.9833, 0.7672, 0.6036], ["Hf", 0.1373, 0.4994, 0.7312], ["O", 0.9803, 0.2252, 0.6707], ["Hf", 0.1109, 0.7397, 0.9653], ["O", 0.7592, 0.6987, 0.5879], ["O", 0.319, 0.8483, 0.5111], ["Ta", 0.1503, 0.1833, 0.0468], ["O", 0.3445, 0.3552, 0.4053], ["O", 0.7505, 0.1445, 0.5988], ["O", 0.2662, 0.0619, 0.0541], ["O", 0.5343, 0.6431, 0.187], ["O", 0.9757, 0.199, 0.0243], ["O", 0.7176, 0.6867, 0.3291], ["Ta", 0.9749, 0.6075, 0.2225], ["O", 0.4156, 0.7176, 0.7258], ["O", 0.8366, 0.4969, 0.2393], ["O", 0.5244, 0.2311, 0.5741], ["Ta", 0.3702, 0.6567, 0.2141], ["Ta", 0.8215, 0.0945, 0.0493], ["Hf", 0.0362, 0.9357, 0.2268], ["O", 0.2578, 0.8497, 0.8935], ["O", 0.32, 0.6134, 0.3735], ["O", 0.1416, 0.9476, 0.6236], ["O", 0.8293, 0.2312, 0.1907], ["O", 0.4081, 0.2239, 0.2291]]}, "structure_after_r2scan": {"lattice_angstrom": [[11.543, -0.369, -0.335], [-0.369, 11.051, 0.032], [-0.335, 0.032, 11.132]], "sites_fractional": [["Ta", 0.8964, 0.6949, 0.7279], ["O", 0.236, 0.1478, 0.5287], ["Ta", 0.4698, 0.3592, 0.3185], ["O", 0.2736, 0.3843, 0.7643], ["O", 0.1, 0.1489, 0.8766], ["O", 0.8437, 0.872, 0.4353], ["Ta", 0.7504, 0.3221, 0.2971], ["Hf", 0.7113, 0.4566, 0.8659], ["Ta", 0.3415, 0.0032, 0.9081], ["Ta", 0.705, 0.7811, 0.472], ["Ta", 0.784, 0.0122, 0.7082], ["Ta", 0.3657, 0.3631, 0.896], ["Ta", 0.4376, 0.9049, 0.3932], ["O", 0.2105, 0.626, 0.8459], ["O", 0.4629, 0.0041, 0.5576], ["O", 0.6186, 0.4178, 0.2384], ["O", 0.5532, 0.4483, 0.4539], ["O", 0.2523, 0.32, 0.0187], ["Hf", 0.5672, 0.1594, 0.8698], ["O", 0.7823, 0.8517, 0.7871], ["O", 0.5244, 0.7637, 0.4701], ["O", 0.0968, 0.3962, 0.5727], ["O", 0.5462, 0.3489, 0.8243], ["O", 0.1326, 0.1168, 0.2045], ["O", 0.6308, 0.0891, 0.7303], ["O", 0.0279, 0.5997, 0.0636], ["Ta", 0.6093, 0.1012, 0.5229], ["O", 0.6774, 0.1806, 0.0045], ["O", 0.7395, 0.9464, 0.997], ["Ta", 0.7174, 0.7871, 0.9374], ["O", 0.7732, 0.634, 0.8512], ["O", 0.0672, 0.3917, 0.8578], ["O", 0.9666, 0.5526, 0.7147], ["O", 0.6341, 0.2326, 0.3792], ["O", 0.2272, 0.5813, 0.5845], ["Ta", 0.9961, 0.9195, 0.5188], ["O", 0.0844, 0.5417, 0.3181], ["O", 0.8323, 0.3443, 0.8761], ["O", 0.6799, 0.9275, 0.5798], ["O", 0.9979, 0.7603, 0.8541], ["Ta", 0.6763, 0.5901, 0.1742], ["O", 0.3145, 0.0147, 0.3751], ["O", 0.8671, 0.3347, 0.4251], ["O", 0.8477, 0.1004, 0.8611], ["Hf", 0.246, 0.1811, 0.3512], ["O", 0.8951, 0.0093, 0.1595], ["O", 0.6691, 0.4957, 0.029], ["Hf", 0.1963, 0.4673, 0.4375], ["O", 0.2741, 0.6545, 0.086], ["O", 0.0886, 0.9153, 0.384], ["O", 0.3996, 0.1923, 0.9011], ["O", 0.9616, 0.756, 0.247], ["O", 0.5617, 0.7522, 0.9238], ["O", 0.6981, 0.4524, 0.6793], ["O", 0.9286, 0.9919, 0.6583], ["O", 0.4976, 0.9972, 0.9357], ["O", 0.7654, 0.7104, 0.0877], ["Ta", 0.2853, 0.9962, 0.5757], ["O", 0.3245, 0.025, 0.7426], ["O", 0.1086, 0.2973, 0.3778], ["O", 0.9895, 0.0987, 0.468], ["O", 0.3957, 0.4627, 0.2138], ["Ta", 0.9663, 0.2573, 0.8393], ["O", 0.4223, 0.5193, 0.9353], ["Ta", 0.9936, 0.2601, 0.5019], ["Ta", 0.5531, 0.4053, 0.6168], ["O", 0.4533, 0.5235, 0.6482], ["O", 0.3989, 0.8116, 0.2533], ["Hf", 0.3865, 0.691, 0.888], ["O", 0.1081, 0.8645, 0.0808], ["O", 0.5791, 0.9981, 0.3744], ["Hf", 0.3848, 0.6727, 0.5657], ["O", 0.9746, 0.7647, 0.5989], ["Hf", 0.1346, 0.5014, 0.7282], ["O", 0.9605, 0.2433, 0.6723], ["Hf", 0.1269, 0.7268, 0.9746], ["O", 0.7564, 0.6893, 0.5958], ["O", 0.3178, 0.8318, 0.5051], ["Ta", 0.1487, 0.1824, 0.0373], ["O", 0.3285, 0.3549, 0.4165], ["O", 0.7654, 0.1379, 0.5705], ["O", 0.258, 0.0645, 0.0327], ["O", 0.5268, 0.6481, 0.1582], ["O", 0.9724, 0.2089, 0.0317], ["O", 0.7004, 0.6759, 0.3327], ["Ta", 0.9703, 0.598, 0.2139], ["O", 0.4018, 0.7428, 0.7266], ["O", 0.8279, 0.4962, 0.233], ["O", 0.5246, 0.237, 0.5795], ["Ta", 0.3743, 0.6407, 0.2175], ["Ta", 0.8217, 0.1064, 0.0425], ["Hf", 0.0354, 0.9315, 0.2144], ["O", 0.2915, 0.8373, 0.9313], ["O", 0.3238, 0.6038, 0.3784], ["O", 0.1424, 0.9291, 0.6175], ["O", 0.8012, 0.2188, 0.1915], ["O", 0.3978, 0.2126, 0.2647]]}, "run_times": ["r²SCAN and HSE06 on the channel's crystal in our DFT code (8 atoms): 8 s on 16 vCPUs (Intel Xeon).", "melt, quench and vibrations of the glass with PET-MAD, 6 runs (97 atoms): 1,628 to 2,008 s each on 4 vCPUs (AMD EPYC).", "r²SCAN relaxation of the glass in our DFT code, 6 runs (97 atoms): 129 to 604 s each on 16 vCPUs (AMD EPYC, Intel Xeon).", "levels of the glass in our DFT code, once with HSE06 and twice with dielectric-dependent PBE0, 6 runs (97 atoms): 219 to 440 s each on 16 vCPUs (AMD EPYC, Intel Xeon).", "melt and quench of the insulator on the channel with PET-MAD, 10 runs (267 atoms): 796 to 1,703 s each on 16 vCPUs (AMD EPYC, Intel Xeon).", "r²SCAN relaxation of the stack in our DFT code, 10 runs (363 atoms): 276 to 622 s each on 16 vCPUs (AMD EPYC, Intel Xeon)."]}